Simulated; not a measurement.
{"formula": "Y2FeZn", "space_group": "P4/mmm", "property": "magnetic ground state among collinear orders", "method": {"name": "r²SCAN", "program": "dft", "known_error": "On metals of V to Ni other than oxides and halides in our tests, it told rightly whether a magnet has a net moment or is an antiferromagnet in 82 of 96, made strong magnets' net moments 14% too large on average, and gave moments to 13 of 22 that have no magnetic order. Its competing phases and elements may have used any of our builds. Put on one zero, their energies agreed within 0.13 meV per atom in nine of ten, but about one magnetic run in fifty ended in another state."}, "notes": ["The moments are spins alone, and a site's is that within a sphere whose radius is about 0.4 of its atom's shortest bond.", "Moments that are too large can reverse the polarisation's sign, as they do in iron.", "r²SCAN puts the magnetic metals Cr, Fe and Co too low in energy beside many of their compounds, so one that has been made can seem unstable, most of all where that element is among its competing phases.", "In our tests r²SCAN made most magnetic metals' net moments too large, a few by over half. A weak moment can be several times too large, and even a large one may not be real."], "caution": "Some of these results are doubtful; see the notes after them.", "values": {"magnetic_order": "ferromagnetic", "kind_of_order_is_decided_in_this_method": false, "net_moment_μB_per_formula_unit": 1.75, "magnetisation_T": 0.23, "site_moments_μB": {"Y": -0.2, "Fe": 2.75, "Zn": -0.04}, "spin_polarisation_at_fermi_level_percent": -41, "list_of_orders": [{"order": "parallel spins", "energy_meV_per_magnetic_atom": 0}, {"order": "spins opposed in none of the Fe–Fe pairs at 3.49 Å and half at 7.22 Å", "energy_meV_per_magnetic_atom": 2.1}, {"order": "spins opposed in none of the Fe–Fe pairs at 3.49 Å and all at 7.22 Å", "energy_meV_per_magnetic_atom": 8.8}, {"order": "spins opposed in all of the Fe–Fe pairs at 3.49 Å and none at 7.22 Å", "energy_meV_per_magnetic_atom": 144}]}, "structure": {"cell": {"a": 3.491, "c": 7.212}, "sites": [["Y", "2g", 0, 0, 0.2423], ["Fe", "1c", 0.5, 0.5, 0], ["Zn", "1d", 0.5, 0.5, 0.5]], "relaxed_in": "r²SCAN", "starting_structure": "a guess, made by putting other elements into a structure that a learned potential had relaxed, and scaling its cell"}, "ground_state": {"method": "r²SCAN", "program": "dft", "energy_above_hull_meV_per_atom": 139}, "notes_on_the_results": {"notes": ["By their coarse meshes of k-points, the list's energies can be several meV off.", "The polarisation is averaged over about 0.1 eV, and is negative since it favours the minority spin.", "The magnetic order is undecided, since the lowest states are too close to rank with confidence. One of them has opposed spins and no net moment, and the values are for another.", "This is the lowest state found from nine collinear starts. The list's distances and energies, per Fe, are from rougher runs with fewer k-points, on the structure relaxed from parallel spins. With the two compared states relaxed and with the full k-points, the best other state lies 3.0 meV per Fe higher. The list leaves out further states, from +151 up."]}}